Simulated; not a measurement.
{"formula": "C13H14O3S2", "space_group": "P2_1", "property": "orbital make-up of the electronic states", "method": {"name": "r²SCAN+rVV10, with Löwdin's projections of the states", "program": "our DFT code", "known_error": "In our tests on 61 crystals, our DFT code and VASP agreed within 0.05 eV on a centre and 1 point on a share nine times in ten, but another choice of orbitals often changes a share by 10 to 60% of itself, and typically moves a centre by 0.1 eV, or by 0.3 for an early metal's d and 0.7 for a metal's p."}, "notes": ["Our DFT code projects the states on free atoms' orbitals, made orthogonal by Löwdin's method, and our own script averages over energy, so counts and shares are approximate.", "A shell's centre is the mean energy of the middle 80% of its filled states, over all its element's atoms, and its marks are the means around their 10% and 90% points. Its count includes its share of the bonds, so a formally empty shell has one too.", "What a shell has below the lowest energy that is counted, as in the 2s bands of N, O and F, is left out, so its count can be short.", "Energies are from the valence-band top, and states are counted down to −12 eV. A shell may have gaps between its marks, so its centre is a mean and needn't be a level. Weight in a distant band can pull a mark far out, and the centre too.", "The shares of the highest filled and the lowest empty state are means over any states that are degenerate with them. Those within 0.3 eV can differ, since a flatter band nearby can outweigh that state.", "The rest of the states lies in shells that aren't named, such as most elements' outer s, or in no orbital, as between the atoms.", "The remaining notes are on the crystal's structure and ground state.", "In a crystal of molecules, the gap in r²SCAN+rVV10 was typically 35 to 45% narrower than by G₀W₀ in our tests."], "structure": {"cell": {"a": 8.469, "b": 5.902, "c": 12.976, "beta": 99.17}, "sites": [["C", "2a", 0.0396, 0, 0.3187], ["C", "2a", 0.0572, 0.2089, 0.3689], ["C", "2a", 0.0693, 0.7945, 0.587], ["C", "2a", 0.1022, 0.3764, 0.6878], ["C", "2a", 0.1527, 0.2531, 0.0086], ["C", "2a", 0.1903, 0.2077, 0.1246], ["C", "2a", 0.2122, 0.6741, 0.5916], ["C", "2a", 0.2265, 0.4639, 0.6423], ["C", "2a", 0.2613, 0.1409, 0.9441], ["C", "2a", 0.3479, 0.7674, 0.5435], ["C", "2a", 0.3878, 0.8785, 0.8314], ["C", "2a", 0.3954, 0.2296, 0.9123], ["C", "2a", 0.4676, 0.0802, 0.8481], ["H", "2a", 0.0278, 0.2114, 0.9799], ["H", "2a", 0.0566, 0.9577, 0.5482], ["H", "2a", 0.1141, 0.2139, 0.7272], ["H", "2a", 0.1134, 0.3089, 0.1664], ["H", "2a", 0.1677, 0.3032, 0.3731], ["H", "2a", 0.164, 0.4365, 0.9996], ["H", "2a", 0.3149, 0.2433, 0.1549], ["H", "2a", 0.3375, 0.3696, 0.6475], ["H", "2a", 0.3264, 0.9428, 0.519], ["H", "2a", 0.3647, 0.6695, 0.4744], ["H", "2a", 0.4155, 0.734, 0.7865], ["H", "2a", 0.4396, 0.398, 0.9344], ["H", "2a", 0.4261, 0.6191, 0.1848], ["H", "2a", 0.4602, 0.757, 0.5979], ["O", "2a", 0.1606, 0.9682, 0.143], ["O", "2a", 0.1839, 0.648, 0.2566], ["O", "2a", 0.345, 0.9929, 0.309], ["S", "2a", 0.1974, 0.8901, 0.2616], ["S", "2a", 0.2254, 0.8713, 0.8946]], "relaxed_in": "r²SCAN+rVV10", "starting_structure": "a measured one from the Crystallography Open Database"}, "values": {"filled_shells": {"C 2p": {"electrons_per_atom": 2.9, "centre_eV": -4.68, "lower_mark_eV": -9.0, "upper_mark_eV": -1.0}, "H 1s": {"electrons_per_atom": 0.7, "centre_eV": -5.53, "lower_mark_eV": -9.8, "upper_mark_eV": -2.9}, "O 2p": {"electrons_per_atom": 4.7, "centre_eV": -4.14, "lower_mark_eV": -8.1, "upper_mark_eV": -2.3}, "S 3p": {"electrons_per_atom": 2.6, "centre_eV": -4.28, "lower_mark_eV": -8.8, "upper_mark_eV": -0.7}}, "shares_within_0.3_eV_of_the_valence_band_top_percent": {"C 2p": 95, "H 1s": 2, "O 2p": 1, "the rest": 2}, "shares_within_0.3_eV_of_the_conduction_band_bottom_percent": {"C 2p": 77, "O 2p": 6, "S 3p": 6, "H 1s": 4, "the rest": 7}, "shares_of_the_highest_filled_state_percent": {"C 2p": 96, "H 1s": 2, "O 2p": 1, "the rest": 2}, "shares_of_the_lowest_empty_state_percent": {"C 2p": 78, "S 3p": 6, "O 2p": 5, "H 1s": 4, "the rest": 8}}, "ground_state": {"method": "r²SCAN+rVV10", "program": "our DFT code", "energy_above_hull_meV_per_atom": 193, "magnetic_order": "none"}, "run_times": {"this_property": ["Our DFT code, r²SCAN+rVV10 single point with density of states (64 atoms, 45 k-points, 350-point k-mesh for the density of states): 4.5 min on 16 vCPUs (Intel Xeon)."]}}